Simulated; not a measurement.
{"material": "amorphous Si₀.₈Al₀.₂O₁.₆₃N₀.₁₈ on Si", "family": "amorphous insulators on silicon, germanium and other cubic channels", "design": {"channel": "Si", "host": "Si", "guest": "Al", "share": 0.2, "nitrogen": 0.1}, "what": "one periodic stack of amorphous Si₀.₈Al₀.₂O₁.₆₃N₀.₁₈ and Si(001), with two interfaces", "formula": "Al9N9O88Si124", "method": "A stack is periodic, with two abrupt interfaces on Si(001), and has no native oxide, interlayer, hydrogen or fixed charge. The insulator has just enough extra anions to take the electrons of the faces' cut bonds. The insulator was melted and quenched between the faces by the learned potential PET-MAD, with every mass set to 25 u, under restraints that keep the channel whole, its back bonds free of anions, the anions apart and the film unpolarised. Then r²SCAN relaxed it for up to about eight steps at one k-point, with the channel's inner planes held, and lined up the two sides by the potentials at their atoms. The insulator's edges are medians over 6 cells of the glass alone, which PET-MAD quenched and r²SCAN relaxed. They are from PBE0 with 1/ε∞ of exact exchange, in one snapshot of PET-MAD's zero-point and 300 K vibrations. The channel's edges are HSE06's at r²SCAN's lattice, with the valence edge raised as spin–orbit coupling raises r²SCAN's. The code is our DFT code, but for the channel's lattice and spin–orbit shift and the glass's ε∞, which are VASP's.", "check_against_measurements": {"summary": "This method failed its check, against internal photoemission from one group on 12 channels and photoemission from seven groups on silicon. Between channels, a change in the insulator's conduction edge over the channel's valence edge was 0.68 eV off (root mean square), where 0.5 was allowed and predicting no change gives 0.70. A change of insulator was 0.69 eV off for electrons, against 0.64, and 0.87 for holes, against 0.92. Without silica, both were about twice as far off as predicting no change. Against internal photoemission, the conduction edges of insulators other than silica lay 0.5 eV too low on silicon, on average, and 0.5 eV too high on germanium. Barriers for holes were 0.7 eV too high on average, and Al₂O₃'s and HfO₂'s on silicon 0.9 to 2.3 eV too high. Nine of the alloy channels weren't compared, SiGe among them. The channel's gap, which the barrier for electrons subtracts, is unchecked, as are the density, the permittivity and the bonds.", "properties": {}}, "caveats": ["The potential feels no long-range field, and it sets where the ions near the interface end up, and so the interface's dipole. Melting eight pairs again in r²SCAN moved their mean barriers by up to 0.7 eV, and the standard errors leave that out.", "A stack has a gap if r²SCAN gives it over 0.3 eV at its one k-point. The others are averaged in, and the mean is unsound if they are the majority.", "By our own rule, a cell is partly crystallised if its cations' strongest Bragg peak is over half a perfect crystal's. Glassy ones have 0.15 to 0.4 of it, and some lie between.", "The hybrid's gaps of these glasses can miss those of real films by about 2 eV either way. Silica's is 9.9 eV against a measured 8.9 (Afanas'ev and Stesmans, 2000)."], "against_photoemission": "This very pair wasn't compared. In the check's SiO₂ on Si, the insulator's conduction edge over the channel's valence edge is 0.11 eV below the median of 3 series of measurements (whose values span 0.2 eV), and the barrier for holes is 1.13 eV above the median of 5 series of measurements (whose values span 0.5 eV). Nitrogen moves the valence edge, and this design may miss by another amount.", "this_stack": {"electron_barrier_ev": 3.313, "hole_barrier_ev": 3.794, "r2scan_gap_at_one_k_point_ev": 0.136}, "mean_of_all_stacks": {"electron_barrier_ev": 2.473, "hole_barrier_ev": 4.635, "percent_with_a_gap": 70.0}, "partly_crystallised": false, "strongest_bragg_peak_of_the_cations": 0.173, "mean_atom_of_the_channel_faces": {"bonds_to_insulator_anions": 1.938, "bonds_to_insulator_cations": 0.062, "bonds_along_the_face": 0.0, "share_with_under_four_bonds": 0.0}, "largest_force_left_ev_angstrom": 0.021, "quench_ps": 13.8, "structure_from_learned_potential": {"lattice_angstrom": [[10.88, 0.0, 0.0], [0.0, 10.88, 0.0], [0.0, 0.0, 32.555]], "sites_fractional": [["Si", 0.9925, 0.99, 0.4144], ["Si", 0.2698, 0.284, 0.4228], ["Si", 0.0068, 0.5067, 0.4055], ["Si", 0.1882, 0.7304, 0.4181], ["Si", 0.5073, 0.0314, 0.4192], ["Si", 0.7208, 0.2382, 0.4187], ["Si", 0.4671, 0.5072, 0.4251], ["Si", 0.7914, 0.7929, 0.4234], ["Si", 0.1338, 0.3704, 0.3718], ["Si", 0.3672, 0.1357, 0.3771], ["Si", 0.116, 0.8764, 0.3701], ["Si", 0.364, 0.6396, 0.3801], ["Si", 0.6163, 0.3924, 0.3805], ["Si", 0.8683, 0.1294, 0.3768], ["Si", 0.6315, 0.8855, 0.3803], ["Si", 0.867, 0.6385, 0.3747], ["Si", 0.9995, 0.2465, 0.3343], ["Si", 0.2519, 0.0032, 0.3343], ["Si", 0.9957, 0.7479, 0.3312], ["Si", 0.255, 0.5065, 0.3339], ["Si", 0.5012, 0.256, 0.336], ["Si", 0.7489, 0.0029, 0.3341], ["Si", 0.5032, 0.755, 0.338], ["Si", 0.746, 0.503, 0.3355], ["Si", 0.125, 0.125, 0.2924], ["Si", 0.375, 0.375, 0.2924], ["Si", 0.125, 0.625, 0.2924], ["Si", 0.375, 0.875, 0.2924], ["Si", 0.625, 0.125, 0.2924], ["Si", 0.875, 0.375, 0.2924], ["Si", 0.625, 0.625, 0.2924], ["Si", 0.875, 0.875, 0.2924], ["Si", 0.0, 0.0, 0.2506], ["Si", 0.25, 0.25, 0.2506], ["Si", 0.0, 0.5, 0.2506], ["Si", 0.25, 0.75, 0.2506], ["Si", 0.5, 0.0, 0.2506], ["Si", 0.75, 0.25, 0.2506], ["Si", 0.5, 0.5, 0.2506], ["Si", 0.75, 0.75, 0.2506], ["Si", 0.125, 0.375, 0.2089], ["Si", 0.375, 0.125, 0.2089], ["Si", 0.125, 0.875, 0.2089], ["Si", 0.375, 0.625, 0.2089], ["Si", 0.625, 0.375, 0.2089], ["Si", 0.875, 0.125, 0.2089], ["Si", 0.625, 0.875, 0.2089], ["Si", 0.875, 0.625, 0.2089], ["Si", 0.0, 0.25, 0.1671], ["Si", 0.25, 0.0, 0.1671], ["Si", 0.0, 0.75, 0.1671], ["Si", 0.25, 0.5, 0.1671], ["Si", 0.5, 0.25, 0.1671], ["Si", 0.75, 0.0, 0.1671], ["Si", 0.5, 0.75, 0.1671], ["Si", 0.75, 0.5, 0.1671], ["Si", 0.125, 0.125, 0.1253], ["Si", 0.375, 0.375, 0.1253], ["Si", 0.125, 0.625, 0.1253], ["Si", 0.375, 0.875, 0.1253], ["Si", 0.625, 0.125, 0.1253], ["Si", 0.875, 0.375, 0.1253], ["Si", 0.625, 0.625, 0.1253], ["Si", 0.875, 0.875, 0.1253], ["Si", 0.0125, 0.9853, 0.0867], ["Si", 0.2519, 0.2551, 0.0838], ["Si", 0.0005, 0.5006, 0.0836], ["Si", 0.2549, 0.7451, 0.0808], ["Si", 0.501, 0.9968, 0.0795], ["Si", 0.7572, 0.2404, 0.0868], ["Si", 0.5078, 0.4944, 0.0807], ["Si", 0.7477, 0.7455, 0.0807], ["Si", 0.132, 0.3847, 0.0419], ["Si", 0.3673, 0.1303, 0.0397], ["Si", 0.1189, 0.8622, 0.0391], ["Si", 0.3839, 0.6205, 0.0369], ["Si", 0.646, 0.3592, 0.0418], ["Si", 0.8881, 0.114, 0.0506], ["Si", 0.6331, 0.873, 0.0346], ["Si", 0.8695, 0.6071, 0.039], ["Si", 0.0098, 0.2389, 0.0102], ["Si", 0.2044, 0.0296, 0.0023], ["Si", 0.9628, 0.7544, 0.9977], ["Si", 0.2511, 0.5038, 0.9932], ["Si", 0.5225, 0.2347, 0.0007], ["Si", 0.8024, 0.9828, 0.0022], ["Si", 0.5197, 0.7271, 0.9904], ["Si", 0.8038, 0.4312, 0.9963], ["Al", 0.0354, 0.2822, 0.8411], ["O", 0.3402, 0.2992, 0.5554], ["O", 0.244, 0.8238, 0.8384], ["O", 0.1582, 0.0249, 0.7527], ["O", 0.1133, 0.6005, 0.4223], ["Si", 0.8876, 0.9457, 0.8308], ["N", 0.7601, 0.2662, 0.4681], ["O", 0.5245, 0.8433, 0.513], ["N", 0.5, 0.4294, 0.8145], ["O", 0.0471, 0.0296, 0.6591], ["O", 0.6514, 0.9597, 0.9175], ["Si", 0.3255, 0.7828, 0.669], ["Si", 0.6837, 0.636, 0.5802], ["O", 0.6029, 0.3017, 0.7511], ["O", 0.3783, 0.6892, 0.703], ["O", 0.654, 0.0558, 0.5078], ["O", 0.5978, 0.7106, 0.676], ["O", 0.914, 0.3326, 0.9851], ["Si", 0.7248, 0.6072, 0.7587], ["O", 0.4524, 0.0117, 0.4649], ["Si", 0.5206, 0.025, 0.7704], ["O", 0.0562, 0.1778, 0.804], ["O", 0.0086, 0.9001, 0.8557], ["O", 0.3315, 0.5413, 0.867], ["O", 0.5718, 0.5901, 0.9744], ["O", 0.5023, 0.5921, 0.4635], ["O", 0.634, 0.5138, 0.6004], ["Si", 0.6755, 0.0947, 0.9363], ["O", 0.0906, 0.0665, 0.4405], ["O", 0.2412, 0.4571, 0.6081], ["Al", 0.847, 0.6034, 0.5247], ["Si", 0.5163, 0.9923, 0.512], ["O", 0.0035, 0.2596, 0.4901], ["O", 0.7782, 0.4685, 0.7508], ["Si", 0.8881, 0.3531, 0.4791], ["N", 0.8768, 0.8675, 0.9824], ["O", 0.1571, 0.6899, 0.5656], ["O", 0.5632, 0.1295, 0.9677], ["O", 0.209, 0.7282, 0.6448], ["O", 0.3268, 0.1718, 0.935], ["O", 0.5684, 0.7953, 0.8664], ["Si", 0.2602, 0.7202, 0.8025], ["O", 0.2768, 0.4009, 0.9557], ["N", 0.8391, 0.6551, 0.578], ["O", 0.153, 0.7961, 0.9113], ["Si", 0.106, 0.8281, 0.5683], ["Al", 0.5845, 0.7078, 0.4913], ["O", 0.8352, 0.7267, 0.6577], ["Si", 0.476, 0.2298, 0.5629], ["O", 0.6053, 0.0467, 0.7278], ["O", 0.1961, 0.0195, 0.8856], ["O", 0.033, 0.8692, 0.5265], ["Si", 0.1863, 0.5234, 0.855], ["O", 0.402, 0.3247, 0.8844], ["Si", 0.5144, 0.57, 0.7895], ["O", 0.3942, 0.9621, 0.7507], ["O", 0.1501, 0.3846, 0.846], ["Si", 0.6453, 0.8032, 0.8231], ["O", 0.4282, 0.8362, 0.6391], ["O", 0.2146, 0.1823, 0.6086], ["Si", 0.5931, 0.4768, 0.944], ["N", 0.6462, 0.6562, 0.8012], ["Si", 0.5665, 0.2745, 0.7991], ["O", 0.2166, 0.6215, 0.9641], ["Si", 0.03, 0.0804, 0.7689], ["O", 0.9998, 0.2387, 0.6524], ["O", 0.9401, 0.6769, 0.4892], ["Si", 0.0117, 0.8027, 0.4821], ["O", 0.7044, 0.74, 0.4578], ["O", 0.4924, 0.7908, 0.9458], ["O", 0.5194, 0.2746, 0.6081], ["O", 0.5538, 0.5004, 0.8971], ["O", 0.865, 0.4507, 0.514], ["Al", 0.1408, 0.1777, 0.4746], ["O", 0.2664, 0.9654, 0.9619], ["Si", 0.5769, 0.8151, 0.6404], ["Si", 0.3679, 0.3109, 0.9319], ["O", 0.4654, 0.5, 0.6621], ["O", 0.6129, 0.1361, 0.4216], ["O", 0.9688, 0.149, 0.7298], ["Si", 0.2201, 0.3317, 0.5836], ["O", 0.8244, 0.6969, 0.74], ["O", 0.6733, 0.3843, 0.6774], ["Si", 0.6615, 0.4084, 0.7248], ["O", 0.1036, 0.1381, 0.9872], ["N", 0.4352, 0.0761, 0.5494], ["Si", 0.1477, 0.8836, 0.8714], ["N", 0.5719, 0.5503, 0.7372], ["Si", 0.5006, 0.6074, 0.6924], ["O", 0.3733, 0.3922, 0.4343], ["Si", 0.2569, 0.9225, 0.7419], ["O", 0.8218, 0.0677, 0.8486], ["Si", 0.9403, 0.1342, 0.6823], ["O", 0.6371, 0.9451, 0.6527], ["O", 0.793, 0.089, 0.9655], ["O", 0.9012, 0.2862, 0.8671], ["O", 0.6961, 0.2755, 0.8256], ["Si", 0.4505, 0.4513, 0.8638], ["O", 0.7963, 0.9081, 0.7114], ["O", 0.2039, 0.9316, 0.5827], ["Al", 0.1655, 0.5973, 0.6104], ["O", 0.8256, 0.2073, 0.5416], ["Al", 0.9888, 0.2097, 0.545], ["O", 0.0849, 0.3284, 0.5645], ["O", 0.6719, 0.6283, 0.5289], ["O", 0.6175, 0.7616, 0.5968], ["O", 0.0197, 0.5832, 0.6309], ["Al", 0.0957, 0.8627, 0.6595], ["N", 0.494, 0.1431, 0.8005], ["O", 0.2464, 0.8981, 0.6906], ["O", 0.7341, 0.439, 0.9508], ["O", 0.6922, 0.1973, 0.9012], ["O", 0.1532, 0.7922, 0.4626], ["O", 0.5, 0.3498, 0.9586], ["Si", 0.7051, 0.1971, 0.5139], ["O", 0.7958, 0.113, 0.6753], ["O", 0.7891, 0.8354, 0.8308], ["N", 0.9193, 0.8757, 0.4433], ["Si", 0.1159, 0.6649, 0.9304], ["O", 0.0102, 0.8205, 0.611], ["O", 0.0141, 0.8094, 0.7012], ["O", 0.1021, 0.5702, 0.8926], ["Al", 0.2669, 0.0656, 0.5605], ["Si", 0.3049, 0.0315, 0.9195], ["O", 0.9368, 0.9747, 0.7847], ["O", 0.9279, 0.421, 0.4365], ["O", 0.397, 0.6608, 0.7946], ["Si", 0.7775, 0.2069, 0.8599], ["Si", 0.9222, 0.6856, 0.6191], ["O", 0.9992, 0.0966, 0.5834], ["Si", 0.5339, 0.8749, 0.907], ["O", 0.1683, 0.6075, 0.8139], ["O", 0.1676, 0.1198, 0.5227], ["Si", 0.7012, 0.0067, 0.6929], ["O", 0.2208, 0.7906, 0.7612], ["O", 0.5834, 0.2714, 0.5303], ["O", 0.4224, 0.9697, 0.8983], ["Si", 0.0721, 0.1411, 0.622], ["Al", 0.5722, 0.4067, 0.6342], ["O", 0.9914, 0.6705, 0.9563], ["Si", 0.8701, 0.7836, 0.7025], ["O", 0.5856, 0.9043, 0.7932]]}, "structure_after_r2scan": {"lattice_angstrom": [[10.88, 0.0, 0.0], [0.0, 10.88, 0.0], [0.0, 0.0, 32.555]], "sites_fractional": [["Si", 0.99, 0.9869, 0.416], ["Si", 0.2696, 0.2821, 0.4232], ["Si", 0.0057, 0.5041, 0.4067], ["Si", 0.1856, 0.7274, 0.4195], ["Si", 0.5068, 0.0298, 0.4195], ["Si", 0.7203, 0.235, 0.4196], ["Si", 0.4658, 0.5045, 0.4258], ["Si", 0.7882, 0.788, 0.4241], ["Si", 0.1337, 0.3686, 0.3724], ["Si", 0.3661, 0.1355, 0.3772], ["Si", 0.1165, 0.8755, 0.3709], ["Si", 0.3631, 0.6377, 0.3799], ["Si", 0.616, 0.3907, 0.3807], ["Si", 0.8692, 0.1281, 0.3771], ["Si", 0.6302, 0.8828, 0.3804], ["Si", 0.8664, 0.6367, 0.3753], ["Si", 0.9994, 0.2462, 0.3345], ["Si", 0.2514, 0.0025, 0.3346], ["Si", 0.9958, 0.747, 0.3322], ["Si", 0.2533, 0.5048, 0.3345], ["Si", 0.501, 0.2549, 0.3364], ["Si", 0.7488, 0.0016, 0.3349], ["Si", 0.5021, 0.7535, 0.338], ["Si", 0.7458, 0.5022, 0.3358], ["Si", 0.125, 0.125, 0.2924], ["Si", 0.375, 0.375, 0.2924], ["Si", 0.125, 0.625, 0.2924], ["Si", 0.375, 0.875, 0.2924], ["Si", 0.625, 0.125, 0.2924], ["Si", 0.875, 0.375, 0.2924], ["Si", 0.625, 0.625, 0.2924], ["Si", 0.875, 0.875, 0.2924], ["Si", 0.0, 0.0, 0.2506], ["Si", 0.25, 0.25, 0.2506], ["Si", 0.0, 0.5, 0.2506], ["Si", 0.25, 0.75, 0.2506], ["Si", 0.5, 0.0, 0.2506], ["Si", 0.75, 0.25, 0.2506], ["Si", 0.5, 0.5, 0.2506], ["Si", 0.75, 0.75, 0.2506], ["Si", 0.125, 0.375, 0.2089], ["Si", 0.375, 0.125, 0.2089], ["Si", 0.125, 0.875, 0.2089], ["Si", 0.375, 0.625, 0.2089], ["Si", 0.625, 0.375, 0.2089], ["Si", 0.875, 0.125, 0.2089], ["Si", 0.625, 0.875, 0.2089], ["Si", 0.875, 0.625, 0.2089], ["Si", 0.0, 0.25, 0.1671], ["Si", 0.25, 0.0, 0.1671], ["Si", 0.0, 0.75, 0.1671], ["Si", 0.25, 0.5, 0.1671], ["Si", 0.5, 0.25, 0.1671], ["Si", 0.75, 0.0, 0.1671], ["Si", 0.5, 0.75, 0.1671], ["Si", 0.75, 0.5, 0.1671], ["Si", 0.125, 0.125, 0.1253], ["Si", 0.375, 0.375, 0.1253], ["Si", 0.125, 0.625, 0.1253], ["Si", 0.375, 0.875, 0.1253], ["Si", 0.625, 0.125, 0.1253], ["Si", 0.875, 0.375, 0.1253], ["Si", 0.625, 0.625, 0.1253], ["Si", 0.875, 0.875, 0.1253], ["Si", 0.0127, 0.9848, 0.087], ["Si", 0.2529, 0.2547, 0.084], ["Si", 0.0011, 0.4999, 0.084], ["Si", 0.2548, 0.7451, 0.0813], ["Si", 0.5007, 0.9963, 0.0799], ["Si", 0.7567, 0.2412, 0.0875], ["Si", 0.5076, 0.495, 0.0811], ["Si", 0.748, 0.7446, 0.0807], ["Si", 0.1331, 0.3849, 0.0426], ["Si", 0.3671, 0.1295, 0.04], ["Si", 0.1195, 0.8612, 0.0393], ["Si", 0.3836, 0.6208, 0.0374], ["Si", 0.6446, 0.3592, 0.0425], ["Si", 0.8869, 0.1151, 0.0519], ["Si", 0.6317, 0.8737, 0.035], ["Si", 0.8707, 0.606, 0.0393], ["Si", 0.0096, 0.2388, 0.0122], ["Si", 0.204, 0.03, 0.0034], ["Si", 0.9644, 0.7543, 0.9989], ["Si", 0.251, 0.5033, 0.9942], ["Si", 0.5231, 0.2333, 0.0012], ["Si", 0.7998, 0.9848, 0.0041], ["Si", 0.5206, 0.726, 0.9915], ["Si", 0.802, 0.4306, 0.9979], ["Al", 0.0371, 0.2808, 0.841], ["O", 0.3412, 0.2976, 0.5554], ["O", 0.2474, 0.8253, 0.8389], ["O", 0.1628, 0.0223, 0.7538], ["O", 0.1113, 0.5978, 0.4239], ["Si", 0.8898, 0.9429, 0.8307], ["N", 0.7608, 0.2622, 0.4688], ["O", 0.5205, 0.8399, 0.5134], ["N", 0.5011, 0.4284, 0.8158], ["O", 0.0521, 0.028, 0.6598], ["O", 0.6523, 0.9576, 0.919], ["Si", 0.3238, 0.7771, 0.6696], ["Si", 0.6822, 0.633, 0.5809], ["O", 0.596, 0.2991, 0.7516], ["O", 0.3765, 0.6834, 0.7035], ["O", 0.6529, 0.0505, 0.5081], ["O", 0.5968, 0.7049, 0.6766], ["O", 0.9126, 0.3322, 0.9875], ["Si", 0.7258, 0.6014, 0.7592], ["O", 0.4508, 0.0095, 0.4651], ["Si", 0.5226, 0.0224, 0.7715], ["O", 0.0589, 0.1733, 0.8053], ["O", 0.01, 0.8985, 0.8564], ["O", 0.3313, 0.5402, 0.8687], ["O", 0.575, 0.5895, 0.9763], ["O", 0.4996, 0.5878, 0.4647], ["O", 0.6312, 0.5123, 0.6018], ["Si", 0.6769, 0.0936, 0.9367], ["O", 0.0855, 0.0603, 0.4436], ["O", 0.2414, 0.4552, 0.6082], ["Al", 0.8429, 0.5995, 0.525], ["Si", 0.5143, 0.989, 0.5122], ["O", 0.0062, 0.2617, 0.4901], ["O", 0.7748, 0.4607, 0.7521], ["Si", 0.8875, 0.351, 0.4801], ["N", 0.8767, 0.8687, 0.9866], ["O", 0.1535, 0.6875, 0.5658], ["O", 0.5634, 0.13, 0.9677], ["O", 0.2065, 0.7253, 0.6453], ["O", 0.3255, 0.1715, 0.9356], ["O", 0.5711, 0.7937, 0.8672], ["Si", 0.2621, 0.72, 0.8035], ["O", 0.2767, 0.3991, 0.9573], ["N", 0.8374, 0.6507, 0.5786], ["O", 0.156, 0.7944, 0.9115], ["Si", 0.1029, 0.8261, 0.5685], ["Al", 0.5813, 0.7042, 0.4921], ["O", 0.8347, 0.7219, 0.6583], ["Si", 0.4763, 0.226, 0.563], ["O", 0.6085, 0.0469, 0.7295], ["O", 0.1961, 0.0188, 0.8867], ["O", 0.0281, 0.8671, 0.5272], ["Si", 0.1866, 0.5227, 0.8559], ["O", 0.4034, 0.3241, 0.8856], ["Si", 0.5153, 0.5681, 0.7902], ["O", 0.3978, 0.9578, 0.7512], ["O", 0.1505, 0.3839, 0.8464], ["Si", 0.6479, 0.8002, 0.8235], ["O", 0.427, 0.8304, 0.6399], ["O", 0.2159, 0.1813, 0.6092], ["Si", 0.5945, 0.4771, 0.9452], ["N", 0.6479, 0.6537, 0.8015], ["Si", 0.566, 0.2718, 0.8], ["O", 0.2143, 0.6207, 0.9654], ["Si", 0.0343, 0.0776, 0.7694], ["O", 0.9995, 0.2362, 0.6533], ["O", 0.9374, 0.6736, 0.4902], ["Si", 0.0071, 0.8001, 0.4829], ["O", 0.702, 0.7353, 0.4588], ["O", 0.4945, 0.7882, 0.9465], ["O", 0.5173, 0.2705, 0.6086], ["O", 0.553, 0.5012, 0.8986], ["O", 0.8619, 0.4464, 0.5155], ["Al", 0.1401, 0.1766, 0.4745], ["O", 0.2655, 0.9657, 0.9629], ["Si", 0.5757, 0.8105, 0.6414], ["Si", 0.3682, 0.3102, 0.9329], ["O", 0.4637, 0.4929, 0.6633], ["O", 0.6129, 0.1332, 0.4225], ["O", 0.9742, 0.1476, 0.7305], ["Si", 0.221, 0.3295, 0.5836], ["O", 0.831, 0.684, 0.7402], ["O", 0.672, 0.3791, 0.678], ["Si", 0.6583, 0.4035, 0.7254], ["O", 0.102, 0.1369, 0.9889], ["N", 0.4327, 0.0735, 0.5493], ["Si", 0.1495, 0.8831, 0.8717], ["N", 0.5713, 0.5467, 0.7379], ["Si", 0.4992, 0.6021, 0.6928], ["O", 0.3719, 0.3898, 0.4354], ["Si", 0.2604, 0.9195, 0.7422], ["O", 0.8227, 0.0644, 0.8484], ["Si", 0.9446, 0.1293, 0.6831], ["O", 0.6345, 0.9401, 0.6548], ["O", 0.7919, 0.0889, 0.9669], ["O", 0.9031, 0.283, 0.867], ["O", 0.6972, 0.2736, 0.8257], ["Si", 0.4507, 0.4509, 0.8649], ["O", 0.7855, 0.8938, 0.7148], ["O", 0.202, 0.929, 0.5824], ["Al", 0.1633, 0.5941, 0.6102], ["O", 0.8312, 0.1963, 0.5407], ["Al", 0.9954, 0.2016, 0.5441], ["O", 0.0846, 0.3247, 0.5655], ["O", 0.6692, 0.6256, 0.5298], ["O", 0.6177, 0.7593, 0.5977], ["O", 0.0191, 0.5804, 0.6318], ["Al", 0.0947, 0.86, 0.6596], ["N", 0.4953, 0.1395, 0.8021], ["O", 0.2474, 0.8937, 0.6913], ["O", 0.7352, 0.4387, 0.9519], ["O", 0.6953, 0.1944, 0.9012], ["O", 0.1491, 0.7905, 0.4636], ["O", 0.5001, 0.3505, 0.9598], ["Si", 0.7077, 0.1903, 0.5144], ["O", 0.8013, 0.1, 0.6774], ["O", 0.792, 0.8319, 0.8313], ["N", 0.9146, 0.8727, 0.4439], ["Si", 0.1154, 0.6649, 0.9309], ["O", 0.0083, 0.8175, 0.6115], ["O", 0.011, 0.8124, 0.7016], ["O", 0.1024, 0.5674, 0.8939], ["Al", 0.2645, 0.0633, 0.5603], ["Si", 0.3051, 0.0308, 0.9204], ["O", 0.9407, 0.9715, 0.7848], ["O", 0.9239, 0.4222, 0.4377], ["O", 0.3991, 0.6597, 0.7964], ["Si", 0.7792, 0.204, 0.8596], ["Si", 0.9209, 0.6817, 0.6195], ["O", 0.9999, 0.0936, 0.5845], ["Si", 0.5354, 0.8729, 0.9076], ["O", 0.1689, 0.6092, 0.8156], ["O", 0.1612, 0.1214, 0.5239], ["Si", 0.7014, 0.9991, 0.6949], ["O", 0.2231, 0.7883, 0.7619], ["O", 0.5876, 0.2657, 0.5317], ["O", 0.423, 0.9674, 0.9], ["Si", 0.0731, 0.1412, 0.6225], ["Al", 0.5707, 0.4022, 0.6346], ["O", 0.9905, 0.675, 0.9564], ["Si", 0.8689, 0.7774, 0.7033], ["O", 0.5874, 0.9016, 0.7941]]}, "definitions": "The barrier for holes is the channel's valence edge less the insulator's, and that for electrons is the insulator's conduction edge less the channel's. By our own rule, the glass's valence edge passes over one filled level for every 20 anions, which in oxides usually puts it 0.2 to 0.7 eV under the highest, and with nitrogen can put it further. Its conduction edge passes over up to as many empty levels that are spread over fewer than ten atoms.", "run_times": ["r²SCAN and HSE06 on the channel's crystal in our DFT code (8 atoms): 26 s on 16 vCPUs (Intel Xeon).", "melt, quench and vibrations of the glass with PET-MAD, 6 runs (118 atoms): 1,769 to 3,896 s each on 4 vCPUs (AMD EPYC).", "r²SCAN relaxation of the glass in our DFT code, 6 runs (118 atoms): 90 to 330 s each on 16 vCPUs (AMD EPYC, Intel Xeon).", "levels of the glass in our DFT code, once with HSE06 and twice with dielectric-dependent PBE0, 6 runs (118 atoms): 316 to 517 s each on 16 vCPUs (AMD EPYC, Intel Xeon).", "melt and quench of the insulator on the channel with PET-MAD, 10 runs (230 atoms): 725 to 2,435 s each on 16 vCPUs (AMD EPYC, Intel Xeon).", "r²SCAN relaxation of the stack in our DFT code, 10 runs (230 atoms): 110 to 191 s each on 16 vCPUs (AMD EPYC, Intel Xeon)."]}